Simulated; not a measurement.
{"formula": "Na2CrTi3(PO4)6", "space_group": "P1", "property": "magnetic ground state among collinear orders", "method": {"name": "r²SCAN+U (U = 1 eV on Cr and 1.4 eV on Ti)", "program": "dft", "known_error": "On oxides and halides with a U in our tests, it told rightly whether a magnet has a net moment or is an antiferromagnet in 158 of 184, missed measured ordered moments by 0.3 μB on average, and gave an order to 10 of 11 that really have none. Its competing phases and elements may have used any of our builds. Put on one zero, their energies agreed within 0.13 meV per atom in nine of ten, but about one magnetic run in fifty ended in another state."}, "notes": ["The moments are spins alone, and a site's is that within a sphere whose radius is about 0.4 of its atom's shortest bond.", "With a U, an order of the d orbitals can distort a crystal far more than it really does."], "caution": "Some of these results are doubtful; see the notes after them.", "structure": {"cell": {"a": 8.496, "b": 8.501, "c": 8.718, "alpha": 119.07, "beta": 90.03, "gamma": 119.83}, "sites": [["Na", "1a", 0, 0, 0], ["Na", "1a", 0.499, 0.0023, 0.5021], ["Cr", "1a", 0.6438, 0.2913, 0.9327], ["Ti", "1a", 0.1445, 0.292, 0.4333], ["Ti", "1a", 0.3561, 0.716, 0.0687], ["Ti", "1a", 0.8576, 0.7146, 0.5685], ["P", "1a", 0.0332, 0.7874, 0.248], ["P", "1a", 0.2549, 0.7952, 0.7499], ["P", "1a", 0.4629, 0.4981, 0.2458], ["P", "1a", 0.5388, 0.5013, 0.7535], ["P", "1a", 0.7506, 0.2163, 0.2483], ["P", "1a", 0.96, 0.2175, 0.7527], ["O", "1a", 0.0044, 0.7961, 0.4248], ["O", "1a", 0.0609, 0.9874, 0.2632], ["O", "1a", 0.0819, 0.8084, 0.7414], ["O", "1a", 0.132, 0.4222, 0.9234], ["O", "1a", 0.2113, 0.5842, 0.5751], ["O", "1a", 0.2178, 0.7974, 0.2361], ["O", "1a", 0.2796, 0.3377, 0.2591], ["O", "1a", 0.2915, 0.7957, 0.9223], ["O", "1a", 0.3677, 0.3684, 0.5816], ["O", "1a", 0.4279, 0.9855, 0.7574], ["O", "1a", 0.4414, 0.6626, 0.2384], ["O", "1a", 0.4893, 0.3574, 0.0668], ["O", "1a", 0.5078, 0.6389, 0.928], ["O", "1a", 0.5571, 0.3346, 0.7615], ["O", "1a", 0.5778, 0.0228, 0.2397], ["O", "1a", 0.6321, 0.63, 0.4177], ["O", "1a", 0.7076, 0.2102, 0.0736], ["O", "1a", 0.7226, 0.6591, 0.7392], ["O", "1a", 0.7761, 0.2096, 0.7671], ["O", "1a", 0.7933, 0.424, 0.4244], ["O", "1a", 0.862, 0.5861, 0.0766], ["O", "1a", 0.9228, 0.2025, 0.2549], ["O", "1a", 0.9321, 0.0189, 0.7397], ["O", "1a", 0.9902, 0.2121, 0.5774]], "relaxed_in": "r²SCAN+U (U = 1 eV on Cr and 1.4 eV on Ti)", "starting_structure": "a calculated one from the Materials Project"}, "values": {"magnetic_order": "ferromagnetic", "kind_of_order_is_decided_in_this_method": false, "net_moment_μB_per_formula_unit": 2.0, "magnetisation_T": 0.052, "site_moments_μB": {"Cr": 1.75}, "list_of_orders": [{"order": "parallel spins", "energy_meV_per_magnetic_atom": 0}, {"order": "spins opposed in half of the Cr–Cr pairs at 8.50 Å and none at 8.72 Å", "energy_meV_per_magnetic_atom": 0.0}, {"order": "spins opposed in half of the Cr–Cr pairs at 8.50 Å and all at 8.72 Å", "energy_meV_per_magnetic_atom": 0.1}, {"order": "spins opposed in none of the Cr–Cr pairs at 8.50 Å and all at 8.72 Å", "energy_meV_per_magnetic_atom": 0.1}, {"order": "spins opposed in all of the Cr–Cr pairs at 8.50 Å and none at 8.72 Å", "energy_meV_per_magnetic_atom": 0.1}]}, "ground_state": {"method": "r²SCAN+U", "program": "dft", "energy_above_hull_meV_per_atom": 11}, "notes_on_the_results": {"notes": ["By their coarse meshes of k-points, the list's energies can be several meV off.", "The crystal's structure is within 0.1 Å of space group R3.", "The crystal's relaxation began in space group R3 with 36 atoms in the primitive cell, and didn't keep that symmetry.", "The magnetic order is undecided, since the lowest states are too close to rank with confidence. One of them has opposed spins and no net moment, and the values are for another. The spins lie 8.5 Å or more apart and hardly couple, so they would be paramagnetic at all but the lowest temperatures.", "This is the lowest state found from nine collinear starts. The list's distances and energies, per Cr, are from rougher runs with fewer k-points, on the structure relaxed from parallel spins. With the full k-points, and relaxed only where that promised a gain, the best other state lies within 0.1 meV per Cr of it. The list leaves out further states, from +0.2 up.", "The electrons with a U may settle in several states, and this is the lowest that a search found in this cell. The orbitals with a U have less symmetry than the starting structure, and the atoms were free to follow.", "In our tests on oxides of tetravalent or pentavalent Cr, so narrow a gap in r²SCAN with a U was typically a quarter of HSE06's. So it may be several times too narrow, though the only one that we could set against measurement was too wide."]}}